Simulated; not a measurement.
{"step": "MoO2Br* → MoO2* + Br*", "face": "Mo₅Si₃(110)", "about": "Part of a network of reactions for the thermal atomic layer deposition of Mo5Si3 on itself. The slab was cut from the crystal at rev-vdW-DF2's lattice (a = 9.661, c = 4.905 Å), and is 6.8 Å thick, with its lowest 39% of atoms held and Si outermost. In rev-vdW-DF2 it had the lowest surface energy of 18 endings of 3 low-index faces that aren't polar, each in its smallest cell, at chemical potentials midway between those of the film's equilibria with its two neighbouring solids. In rev-vdW-DF2's tests of this slab with Cl, CO and an adatom, a finer k-mesh than the energies' moved an energy of adsorption by up to 0.01 eV (0.7%), a wider cell (where the site was the same) by 0.010 eV (0.5%), and more held layers by 0.11 eV (5.8%), where the percentages are of those energies' mean size.", "method": "Plane-wave PAW DFT in our DFT code. rev-vdW-DF2 made the structures and vibrations, from starts that learned potentials proposed, and r²SCAN+rVV10, optB88-vdW and RPBE are single points on those structures. optB88-vdW is close kin to rev-vdW-DF2, so their agreement shows little, and RPBE has no dispersion, so it binds large fragments too weakly. A star marks what is adsorbed. Each fragment is alone in its cell on a clean face, where a film that grows is crowded and rough. Energies are electronic, with no zero-point energy unless they say so. The slab is Mo30Si24, with its lowest 21 atoms held, in a cell of 1.01 nm² by 22.5 Å, with a dipole correction. Its k-mesh is 2×2 shifted for structures and 3×3 for energies, which are extrapolated from a Gaussian smearing of 0.2 eV. Each energy had a search for lower electronic states. rev-vdW-DF2's also tested for a magnet, and the other methods have spin only where it found one. Wavenumbers are with the slab held still, so by the reduced mass the stretch of a bond to one of its atoms is too low, by up to about half where that atom is much the lighter. Reactants and products are each at their lowest found, and apart, from runs that aren't among those timed here. Atoms count as bonded within 1.22 times the sum of their covalent radii plus 0.1 Å, and hollows of different stacking aren't told apart.", "search": "The learned potential PET-MAD began 18 scans and 40 guesses with the bonds half made, and refined the lowest, which it also tried at 24 other places. DFT tried 1 of the lowest paths, and a lower one may exist. Moves between sites and conformers are taken to be faster than the step. One calculator jumped between all these structures, which is the likely cause of any warning on its trajectory's energy.", "known_errors": ["Against 15 barriers of small molecules on Ru, Rh, Ir and NiAl, derived from measurements (three are those of functionals that match molecular beams, one of them RPBE), the mean absolute error was 0.41 eV (46% of the mean size) in rev-vdW-DF2, 0.50 (55%) in r²SCAN+rVV10, 0.35 (39%) in optB88-vdW and 0.16 (18%) in RPBE. On average rev-vdW-DF2 put the 7 from the gas 0.56 eV (77%) too low, the 5 splittings on the surface 0.29 eV (31%) too low and the 3 recombinations 0.28 eV (22%) too high. In rev-vdW-DF2, 29 differences between them of over 0.2 eV (0.87 on average) were 58% off, and 86% had the right sign. So rev-vdW-DF2 missed our pass mark (0.2 eV and 25%, with differences under 50% off and 85% right in sign). RPBE met it. Trends between faces are barely tested. No measured case had a halogen, a precursor or a large ligand, or was on Mo or a silicide.", "In all 26 whole reactions that were checked against tabulated enthalpies (of metal halides, carbonyls and RuO₄), all four methods put the way from the gaseous precursor to the film too far uphill, by a mean 1.6 to 1.9 eV a molecule (47% to 57% of the mean size). Their spread doesn't show this error, and how it's shared among the steps is unknown.", "A random 162 steps were searched again on PET-MAD alone, about three times as hard and from another seed. In rev-vdW-DF2 its top was over 0.1 eV lower (about 14% of a typical barrier) in 24, and that much higher in 11. Only 10 of the lower ones were converged saddles that lead to the products, and those were at most 0.5 eV lower.", "As a test of the program alone, VASP made r²SCAN+rVV10 single points on the same structures for 1099 steps of smaller fragments without spin. Its barriers differed from our DFT code's by a mean 0.004 eV (0.6% of their mean size), and by at most 0.03."], "outcome": "On the lowest proposed path DFT found no saddle, and its products relaxed straight back to the reactants. The path may rise further, so the barrier is a lower bound for it. The top is no stationary point: DFT relaxed it with its reacting coordinates held where PET-MAD's path was highest, and with springs on any other bond within the adsorbate that was about to part.", "top_above_the_reactants_eV": {"rev-vdW-DF2": 0.4, "r²SCAN+rVV10": 0.46, "optB88-vdW": 0.35, "RPBE": 0.04, "range": "0.42 eV, 134% of their mean size (0.11 eV without RPBE)"}, "reaction_energy_eV": {"rev-vdW-DF2": 0.05, "r²SCAN+rVV10": 0.11, "optB88-vdW": 0.01, "RPBE": -0.24, "range": "0.35 eV, 341% of their mean size (0.10 eV without RPBE)", "signs": "differ, but only by RPBE's"}, "rates": {"about": "By transition-state theory, at kT/h over the highest in free energy of the top and the two sides, with no tunnelling, diffusion or count of equivalent paths. Where two fragments meet, a constant is per site, and is to be multiplied by both coverages. The adsorbate's atoms vibrate harmonically on a rigid slab, with imaginary modes and those under 50 cm⁻¹ raised to that, which understates the entropy of what is loosely bound.", "°C": [200, 300, 400], "forward": {"rev-vdW-DF2_zero_point_change_to_the_top_eV": 0.0, "rev-vdW-DF2_prefactor_over_the_top_at_300_°C_per_s": "1.1e+13", "log10_rate_constant_per_s": {"rev-vdW-DF2": [8.8, 9.6, 10.1], "r²SCAN+rVV10": [8.2, 9.0, 9.6], "optB88-vdW": [9.3, 10.0, 10.4], "RPBE": [12.6, 12.7, 12.7], "range": [4.4, 3.7, 3.1], "range_without_RPBE": [1.1, 1.0, 0.8]}}, "backward": {"rev-vdW-DF2_zero_point_change_to_the_top_eV": 0.01, "rev-vdW-DF2_prefactor_over_the_top_at_300_°C_per_s": "1.0e+12", "log10_rate_constant_per_s": {"rev-vdW-DF2": [8.3, 8.9, 9.4], "r²SCAN+rVV10": [8.2, 8.9, 9.3], "optB88-vdW": [8.4, 9.0, 9.4], "RPBE": [8.9, 9.4, 9.8], "range": [0.7, 0.5, 0.5], "range_without_RPBE": [0.2, 0.1, 0.1]}}}, "in_rev-vdW-DF2": {"apart": {"MoO2Br*": "Mo to 3 Mo and 3 Si; Br to 2 Mo; O to 1 Si; O to 2 Mo", "MoO2*": "Mo to 3 Mo and 3 Si; O to 2 Mo", "Br*": "Br to 2 Mo"}, "along_the_path": {"before": {"eV_against_the_top_on_the_structures_mesh": -0.14, "parting_Mo1–Br2_Å": 2.86, "bonded": "Mo to 3 Mo and 3 Si; Br to 2 Mo; O to 1 Si"}, "top": {"eV_against_the_top_on_the_structures_mesh": 0.0, "parting_Mo1–Br2_Å": 3.47, "bonded": "Mo to 2 Mo and 3 Si; Br to 2 Mo; O to 1 Si"}}, "at_the_top": {"bonds_to_the_slab_Å": {"Mo1–Si(s)": [2.48, 2.55, 2.8], "Mo1–Mo(s)": [3.05, 3.24], "Br2–Mo(s)": [2.63, 2.68], "O3–Si(s)": [1.69]}, "own_bonds_Å": {"Mo1–O3": 1.94, "Mo1–O4": 1.69}, "bader_charge_e": -1.15, "bader_charges_e": {"Mo1": 1.38, "Br2": -0.45, "O3": -1.31, "O4": -0.78}, "work_function_eV": {"clean": 4.92, "with_it": 5.33}, "d_band_centre_of_the_bonded_atoms_when_clean_eV": -0.34, "largest_move_of_a_slab_atom_Å": 0.16, "wavenumbers_cm-1": "35 87 102 116 124 160 194 204 255 529 601 951", "structure_Å": "Mo1 0.00 0.00 1.13; Br2 1.18 -3.26 1.33; O3 1.89 0.00 1.58; O4 -1.21 0.27 2.28; Mo(s) 0.91 0.38 -1.96; Si(s) -0.81 -1.32 -0.90; Mo(s) -1.66 1.33 -1.05; Si(s) 2.57 0.41 0.09; Si(s) 0.69 2.13 0.06; Mo(s) 1.96 -2.09 -0.95; Mo(s) 0.11 -4.04 -0.95"}}, "run_times": ["a search for a fragment's poses with the learned potential PET-MAD (58 atoms): 467 s on 16 vCPUs (AMD EPYC).", "a search for a step's saddles with the learned potential PET-MAD (58 atoms): 786 s on 16 vCPUs (AMD EPYC).", "rev-vdW-DF2 search for a saddle and its ends in our DFT code, with the learned potential PET-MAD choosing the steps (58 atoms): 347 s on 16 vCPUs (AMD EPYC).", "rev-vdW-DF2 relaxation of a slab in our DFT code (54 atoms): 20 s on 16 vCPUs (AMD EPYC).", "rev-vdW-DF2 single point on a slab in our DFT code, with a search for lower electronic states, 3 runs (54 to 58 atoms): 14 to 184 s each on 16 vCPUs (AMD EPYC, Intel Xeon).", "r²SCAN+rVV10 single point on a slab in our DFT code, with a search for lower electronic states, 2 runs (54 to 58 atoms): 105 to 220 s each on 16 vCPUs (Intel Xeon).", "optB88-vdW single point on a slab in our DFT code, with a search for lower electronic states, 2 runs (54 to 58 atoms): 19 to 23 s each on 16 vCPUs (AMD EPYC).", "RPBE single point on a slab in our DFT code, with a search for lower electronic states, 2 runs (54 to 58 atoms): 16 to 20 s each on 16 vCPUs (AMD EPYC).", "rev-vdW-DF2 force constants of an adsorbate by finite differences in our DFT code (58 atoms): 292 s on 16 vCPUs (Intel Xeon)."]}